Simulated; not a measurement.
{"formula": "PbVO2(SeO3)F", "space_group": "Pbca", "property": "relaxed structure and ground state", "method": {"name": "r²SCAN", "program": "dft", "spin_orbit_shift_from": {"band gap": "r²SCAN+SOC", "formation energy": "r²SCAN+SOC"}, "in_general": "The crystal is relaxed with density functional theory in a plane-wave PAW code, using r²SCAN, a meta-GGA functional, with spin. DFT starts from a learned potential's guess (PET-MAD or PET-OMat) where that lies near the starting structure, and from the starting structure too where the guess goes far. A few collinear magnetic orders are tried wherever a moment survives, and the relaxation keeps the starting symmetry unless such an order lowers it. All this is at 0 K, for perfectly ordered crystals, without zero-point energy, spin–orbit coupling, a Hubbard U or long-range dispersion forces."}, "structure": {"cell": {"a": 8.159, "b": 12.974, "c": 9.848}, "sites": [["Pb", "8c", 0.1463, 0.1744, 0.2387], ["V", "8c", 0.0821, 0.5969, 0.9492], ["Se", "8c", 0.1733, 0.5884, 0.5517], ["O", "8c", 0.0463, 0.016, 0.3732], ["O", "8c", 0.1323, 0.6074, 0.3873], ["O", "8c", 0.139, 0.1515, 0.5669], ["O", "8c", 0.1766, 0.6676, 0.8386], ["O", "8c", 0.2313, 0.0409, 0.055], ["F", "8c", 0.0974, 0.7011, 0.0999]], "relaxed_in": "r²SCAN", "starting_structure": "a measured one from the Crystallography Open Database", "before_relaxation": {"space_group": "Pbca", "cell": {"a": 8.147, "b": 13.026, "c": 9.812}, "sites": [["Pb", "8c", 0.142, 0.1733, 0.2343], ["V", "8c", 0.0827, 0.5972, 0.9502], ["Se", "8c", 0.1724, 0.5891, 0.55], ["O", "8c", 0.0449, 0.0155, 0.3717], ["O", "8c", 0.1336, 0.6076, 0.3845], ["O", "8c", 0.1411, 0.152, 0.5681], ["O", "8c", 0.1766, 0.6664, 0.8364], ["O", "8c", 0.2279, 0.04, 0.054], ["F", "8c", 0.0977, 0.7014, 0.0997]]}}, "values": {"volume_Å3_per_atom": 14.48, "density_g_per_cm3": 5.56, "formation_energy_eV_per_atom": -1.853, "cohesive_energy_eV_per_atom": 4.64, "band_gap_eV": 3.01, "least_direct_gap_eV": 3.01, "formation_energy_with_spin_orbit_eV_per_atom": -1.81, "band_gap_with_spin_orbit_eV": 2.98, "magnetic_order": "none"}, "measured": ["Measured at an unlisted temperature: a = 8.147 Å, b = 13.026 Å and c = 9.812 Å (Cao et al., Inorganic Chemistry, 2014; COD 4340647). The relaxed volume is 0.1% larger. In the measured cell, the relaxed fractional coordinates put every atom within 0.06 Å of its measured place."], "notes_on_the_results": {"notes": ["Relaxed PbVO₂(SeO₃)F: space group Pbca, 72 atoms in the primitive cell, 14.48 Å³ per atom, 5.56 g/cm³", "Neighbours: Pb has 6 O at 2.48 to 2.82 Å and 2 F at 2.52 and 2.57 Å [1 more O at 3.25 Å]. V has 5 O (2 at 1.62 to 1.67, 2 at 1.94 to 1.98 and 1 at 2.29 Å, the nearest two 106° apart) and 1 F at 2.01 Å [VO₅F octahedron, uneven bonds, angles 77 to 106°]. Se has 3 O (1 at 1.67 and 2 at 1.74 Å) [SeO₃ trigonal pyramid]. O1 has 2 V at 1.67 and 2.29 Å (98° apart) and 1 Pb at 2.58 Å. O2 has 1 Se at 1.67 Å and 2 Pb at 2.48 and 2.73 Å. O3 and O5 have 1 Se at 1.74 Å, 1 V at 1.94 to 1.98 Å (Se–O–V 123 to 130°) and 1 Pb at 2.60 to 2.82 Å. O4 has 1 V at 1.62 Å and 1 Pb at 2.69 Å (V–O–Pb 159°). F has 1 V at 2.01 Å and 2 Pb at 2.52 and 2.57 Å. The shortest V–V distance is 3.02 Å and Pb–V 3.73 Å.", "Formation energy: −1.853 eV per atom, from fcc Pb (space group Fm-3m), bcc V (space group Im-3m), trigonal Se (space group P3_121), O₂ molecules and F₂ molecules.", "Magnetism: no moments survive from a start with parallel spins.", "Band gap (r²SCAN): 3.01 eV, direct, at Γ. The conduction bands are as low at a point near k = (0, 0, 0.31), to within 0.01 eV. Here k is in the reciprocal axes of the conventional cell.", "Band gap in r²SCAN, with spin–orbit coupling: 2.98 eV, against 3.01 eV without it. With it the gap is direct, or nearly so.", "In r²SCAN the coupling raises the formation energy by 0.043 eV per atom, to −1.810."]}, "run_times": {"this_calculation": ["The learned potential PET-OMat, first guess at the structure, which DFT may not use (72 atoms): 13 s on 4 vCPUs (Intel Xeon).", "r²SCAN single point (72 atoms, 12 k-points, spin-polarised): 27 s on 16 vCPUs (AMD EPYC).", "r²SCAN single point (72 atoms, 8 k-points): 29 s on 4 vCPUs (AMD EPYC).", "r²SCAN relaxation, 2 runs (72 atoms): 45 s (12 k-points, 11 steps) and 51 s (54 k-points, 2 steps) on 16 vCPUs.", "r²SCAN single point with band energies, 2 runs (72 atoms, 12 k-points): 29 s (bands at 11 k-points) and 45 s (bands at 48 k-points) on 16 vCPUs.", "r²SCAN+SOC single point with band energies (72 atoms, 8 k-points, bands at 15 k-points): 93 s on 16 vCPUs (AMD EPYC).", "Together these used 80 vCPU-minutes."]}}